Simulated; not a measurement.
{"formula": "Rb2MoO4", "space_group": "C2/m", "property": "orbital make-up of the electronic states", "method": {"name": "r²SCAN, with Löwdin's projections of the states", "program": "our DFT code", "known_error": "In our tests on 61 crystals, our DFT code and VASP agreed within 0.05 eV on a centre and 1 point on a share nine times in ten, but another choice of orbitals often changes a share by 10 to 60% of itself, and typically moves a centre by 0.1 eV, or by 0.3 for an early metal's d and 0.7 for a metal's p."}, "notes": ["Our DFT code projects the states on free atoms' orbitals, made orthogonal by Löwdin's method, and our own script averages over energy, so counts and shares are approximate.", "A shell's centre is the mean energy of the middle 80% of its filled states, over all its element's atoms, and its marks are the means around their 10% and 90% points. Its count includes its share of the bonds, so a formally empty shell has one too.", "What a shell has below the lowest energy that is counted, as in the 2s bands of N, O and F, is left out, so its count can be short.", "Energies are from the valence-band top, and states are counted down to −12 eV, or −17 for Rb 4p. A shell may have gaps between its marks, so its centre is a mean and needn't be a level. Weight in a distant band can pull a mark far out, and the centre too.", "The shares of the highest filled and the lowest empty state are means over any states that are degenerate with them. Those within 0.3 eV can differ, since a flatter band nearby can outweigh that state.", "The rest of the states lies in shells that aren't named, such as most elements' outer s, or in no orbital, as between the atoms. Most metals' empty p shells aren't projected on, so their neighbours' counts and shares take in part of that weight.", "These states are calculated without spin–orbit coupling, which would split Rb 4p.", "The remaining notes are on the crystal's structure and ground state.", "In a wide-gap oxide of Ti, V, Nb, Ta, Mo or W, the gap in r²SCAN is typically 0 to 15% below the measured edge of absorption, by our tests."], "values": {"filled_shells": {"Rb 4p": {"electrons_per_atom": 6.0, "centre_eV": -8.33, "lower_mark_eV": -8.6, "upper_mark_eV": -8.1}, "Mo 4d": {"electrons_per_atom": 3.5, "centre_eV": -2.99, "lower_mark_eV": -3.3, "upper_mark_eV": -2.8}, "O 2p": {"electrons_per_atom": 4.9, "centre_eV": -1.31, "lower_mark_eV": -3.1, "upper_mark_eV": -0.2}}, "shares_within_0.3_eV_of_the_valence_band_top_percent": {"O 2p": 98, "the rest": 2}, "shares_within_0.3_eV_of_the_conduction_band_bottom_percent": {"Mo 4d": 54, "O 2p": 37, "the rest": 9}, "shares_of_the_highest_filled_state_percent": {"O 2p": 99, "the rest": 1}, "shares_of_the_lowest_empty_state_percent": {"Mo 4d": 50, "O 2p": 32, "the rest": 17}}, "structure": {"cell": {"a": 12.849, "b": 6.233, "c": 7.853, "beta": 115.66}, "sites": [["Rb", "4i", 0.012, 0, 0.2381], ["Rb", "4i", 0.3441, 0, 0.2547], ["Mo", "4i", 0.3258, 0, 0.7783], ["O", "4i", 0.1754, 0, 0.6282], ["O", "4i", 0.4093, 0, 0.6483], ["O", "8j", 0.1421, 0.2682, 0.078]], "relaxed_in": "r²SCAN", "starting_structure": "a measured one from the Crystallography Open Database"}, "ground_state": {"method": "r²SCAN", "program": "our DFT code", "energy_above_hull_meV_per_atom": 0, "magnetic_order": "none"}, "notes_on_the_results": {"notes": ["The highest energy at which Rb 4p holds most of the states is −8.08 eV, and the next band begins 4.70 eV above that."]}, "run_times": {"this_property": ["Our DFT code, r²SCAN single point with density of states (14 atoms, 100 k-points, 800-point k-mesh for the density of states): 29 s on 16 vCPUs (AMD EPYC)."]}}